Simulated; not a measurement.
{"property": "hyperfine couplings of a paramagnetic defect, as ESR and ENDOR would see them", "host": "rock-salt MgO", "formula": "MgO", "defect": "Li on a site of Mg", "symbol": "Li_Mg", "charge": 1, "spin_S": "1", "method": "Every coupling is calculated by DFT, and not measured, in the plane-wave PAW program VASP 6.6.1 (a patched build), with the tensors as in Szász, Hornos, Marsman and Gali (Phys. Rev. B 88, 075202). Each is under its method's name: the screened hybrid HSE06; DD-PBE0, an unscreened hybrid with a share of 1/ε∞ = 0.333 of exact exchange (with ε∞ from r²SCAN in our DFT code); the meta-GGA r²SCAN; or the GGA PBEsol. With less exact exchange a trapped carrier tends to spread further. The cell has 160 sites, on r²SCAN's lattice from our DFT code, with the Γ point alone, a cutoff of 435 eV and the PAW files Li_sv_GW, Mg_pv and O. The starting structure and the spin came from an earlier search over sites, shapes and spins, in r²SCAN and HSE06 in our DFT code. That state was first relaxed more tightly in HSE06 in that program. HSE06 relaxed it at that spin, aiming at forces under 0.05 eV/Å. Each method was then made self-consistent at that one structure and spin, from HSE06's orbitals. The contact term includes VASP's perturbative term for the core's polarisation at O, which VASP finds with a GGA's potential in every method. It leaves out the frozen core's polarisation at Mg. The calculation is scalar-relativistic, with no spin–orbit coupling, and so has no g shift and no orbital term. It has no vibrations either. Nuclear spins, moments and abundances are from EasySpin's table, after Stone (IAEA INDC(NDS)-0658 and 0650).", "lab_check": "For nuclei other than transition-metal guests' own, the method passed its check against 73 measured couplings of 45 centres: HSE06's median error in a coupling's size was 7%, with 65 within 30%. DD-PBE0's was 7%, r²SCAN's 10% and PBEsol's 19%. HSE06's median error in 16 measured quadrupole couplings' sizes was 8%, and 58 of 71 centres had the point group of their source's model. Signs weren't checked, and many of the measured values were read from abstracts or from others' tables. Another 8 measured centres have no finished calculation.", "known_error": "In tests in HSE06 on a few centres, the largest coupling of the atom with the most spin changed by up to 7% in a cell twice as large (5 centres, in SiC, AlN, Si₃N₄ and HfO₂), by up to 3% with a higher cutoff and finer grids (9 centres), and by under 1% when relaxed further (10). In the first two of those tests, weaker couplings changed by up to 11% and 6%. All of those were at the Γ point. For five more centres in smaller cells of InGaZnO₄, In₂O₃ and ZnO, three of them at a mean-value point, the higher cutoff and finer grids changed none by over 4%. In narrower gaps the spin reaches further, and the errors are larger: for Se⁺ in Si, in PBEsol, 512 sites on a mesh changed the nearest Si's coupling by about 20%, and a weaker one by over a factor of two. Each PAW file was tested on a few small radicals or free ions, against all-electron X2C in PySCF in the same functional, with the coupling's operator by our own code. Each isotope below has VASP's error in a for the worst test with s-like spin, and for the worst with pure p or d spin, whose a comes from polarisation alone, where there was such a test. Those errors are percentages of the all-electron HSE06 value, and a positive one lies on the side away from zero. With p or d spin, much of r²SCAN's and PBEsol's difference from HSE06 in a is this error in the core's treatment, so b and the atoms' spins compare the functionals more fairly. The field gradients weren't tested in that way. Quadrupole couplings of B, Zn, Ga, Ge and In may be somewhat off. Searching 61 defects again, with three times the random moves, found a lower state at 7 of their 183 stable charges (4%).", "definitions": "Couplings are for H = S·A·I, with the state's whole spin S, and include the sign of the isotope's magnetic moment. The isotropic part a is the contact term. The axial part b is half of the dipolar principal value of largest size, so an axial tensor has a + 2b along its axis and a − b across it. At g = 2, 28.0 MHz splits a line by 1 mT. Vzz is the electric field gradient's principal value of largest size, and η is |Vxx − Vyy|/|Vzz|. In the methods other than HSE06, b and Vzz are from the principal values whose axes lie nearest to HSE06's. An atom's spin is the net spin, in electrons, of all the space that is nearer to it than to any other atom, so a vacancy's is shared among its neighbours. The parts by angular momentum are those within its PAW sphere, which misses much of a diffuse orbital and can take in some of a neighbour's. Places are in Å from the defect's middle. They and the axes are in the Cartesian frame of the primitive cell below. A small v is a vacancy.", "notes": ["The quadrupole coupling of Li may be somewhat too large. ", "The energy changes little in HSE06 as the spin is shared otherwise among its atoms, so a real centre may share it otherwise, or show an average."], "structure_in_HSE06": {"in_words": "One Li lies 0.30 Å from a 6-fold site of Mg, with 6 O at 1.98 to 2.27 Å.", "atoms_as_element_x_y_z_spin": ["Li 0.00 0.00 0.00 -0.01", "O -0.16 1.97 -0.16 0.02", "O 1.98 -0.17 -0.16 0.02", "O -0.16 -0.17 1.98 0.02", "O -0.20 -0.21 -2.23 0.53", "O -2.24 -0.20 -0.19 0.53", "O -0.19 -2.25 -0.19 0.53", "Mg 1.93 1.92 -0.16 0.00", "Mg -0.16 1.92 1.93 0.00", "Mg 1.93 -0.17 1.93 0.00"]}, "spin_on_all_atoms_by_element": {"HSE06": {"Li": -0.01, "Mg": -0.06, "O": 2.07}, "DD-PBE0": {"Li": -0.01, "Mg": -0.06, "O": 2.07}, "r²SCAN": {"Li": 0.0, "Mg": -0.07, "O": 2.07}, "PBEsol": {"Li": 0.0, "Mg": -0.04, "O": 2.04}}, "isotopes": {"⁷Li": {"I": "3/2", "γ/2π_MHz/T": 16.548, "Q_barn": -0.04, "natural_abundance_percent": 92.41, "tests_on_radicals": {"with s-like spin": {"all_electron_a_in_HSE06_MHz": 385, "VASP's_error_percent": {"HSE06": -5, "r²SCAN": -7, "PBEsol": -4}}}}, "¹⁷O": {"I": "5/2", "γ/2π_MHz/T": -5.774, "Q_barn": -0.0256, "natural_abundance_percent": 0.038, "tests_on_radicals": {"with s-like spin": {"all_electron_a_in_HSE06_MHz": -275, "VASP's_error_percent": {"HSE06": 3, "r²SCAN": 15, "PBEsol": 6}}, "with pure p spin": {"all_electron_a_in_HSE06_MHz": -58.8, "VASP's_error_percent": {"HSE06": 5, "r²SCAN": 69, "PBEsol": 19}}, "VASP's_error_in_b_in_HSE06_percent": 2}}, "²⁵Mg": {"I": "5/2", "γ/2π_MHz/T": -2.608, "Q_barn": 0.199, "natural_abundance_percent": 10.0, "tests_on_radicals": {"with s-like spin": {"all_electron_a_in_HSE06_MHz": -177, "VASP's_error_percent": {"HSE06": 0, "r²SCAN": -6, "PBEsol": 0}}, "VASP's_error_in_b_in_HSE06_percent": 1}}}, "about_the_shells": "No symmetry was imposed on the runs. The approximate point group has those of the crystal's operations that keep the nearby atoms within 0.07 Å (0.2 Å in a flexible network, if its bonds match), and the main spins and their couplings within 15%, in HSE06 or on a mesh if one was run. Spins and tensors are averaged over it, since the supercell and its k-point often have less symmetry than the defect. Where they split like nuclei by more than that, the group found is too low. A shell is the nuclei of one element that lie about as far from the defect's middle and whose principal values match within about 5% of the largest, by symmetry or by chance. Its values are their mean, and its place, neighbours and axis are those of one of them. Only the defect's own atoms, those with the most spin and the most strongly coupled are given, and none that lies nearly as close to the defect's image in the next cell. The values are for one frozen structure, whose spin can be gathered on fewer atoms than ESR finds. A real centre that hops or tunnels between like distortions shows their average, and one on another of the host's sites may differ.", "approximate_point_group": "C3v", "shells": [{"nucleus": "⁷Li", "count": 1, "role": "the defect's own", "place_Å": "0.00 0.00 0.00", "from_the_nearest_atom_with_the_most_spin_Å": 2.25, "neighbours": "6 O at 1.98 to 2.27 Å", "spin_on_each_atom": {"HSE06": -0.009, "DD-PBE0": -0.012, "r²SCAN": -0.003, "PBEsol": 0.0}, "spin_in_its_sphere_in_HSE06": {"s": -0.002, "p": -0.002}, "isotropic_a_MHz": {"HSE06": -6.46, "DD-PBE0": -8.42, "PBEsol": -1.79}, "axial_b_MHz": {"HSE06": 0.44, "DD-PBE0": 0.45, "r²SCAN": 0.35, "PBEsol": 0.28}, "principal_values_in_HSE06_MHz": [-6.9, -6.9, -5.58], "axis_of_b_in_HSE06": "0.58 0.58 0.58", "quadrupole_coupling_eQVzz/h_MHz": {"HSE06": -0.08, "DD-PBE0": -0.08, "r²SCAN": -0.07, "PBEsol": -0.05}}, {"nucleus": "¹⁷O", "count": 3, "role": "the one with the most spin in HSE06", "place_Å": "-2.24 -0.20 -0.19", "neighbours": "5 Mg at 2.11 to 2.23 Å and 1 Li at 2.26 Å", "spin_on_each_atom": {"HSE06": 0.533, "DD-PBE0": 0.583, "r²SCAN": 0.389, "PBEsol": 0.323}, "spin_in_its_sphere_in_HSE06": {"s": 0.009, "p": 0.442}, "isotropic_a_MHz": {"HSE06": -17.6, "DD-PBE0": -21.0, "r²SCAN": -23.9, "PBEsol": -7.36}, "core's_part_of_a_in_HSE06_MHz": 35.1, "axial_b_MHz": {"HSE06": -39.9, "DD-PBE0": -44.1, "r²SCAN": -26.5, "PBEsol": -18.5}, "principal_values_in_HSE06_MHz": [-97.5, 24.0, 20.7], "axis_of_b_in_HSE06": "0.95 -0.22 -0.22", "quadrupole_coupling_eQVzz/h_MHz": {"HSE06": -10.3, "DD-PBE0": -11.5, "r²SCAN": -6.45, "PBEsol": -4.3}, "η_in_HSE06": 0.04}, {"nucleus": "¹⁷O", "count": 6, "place_Å": "-0.17 -4.36 1.91", "from_the_nearest_atom_with_the_most_spin_Å": 2.97, "neighbours": "6 Mg at 2.08 to 2.14 Å", "spin_on_each_atom": {"HSE06": 0.037, "DD-PBE0": 0.029, "r²SCAN": 0.043, "PBEsol": 0.042}, "spin_in_its_sphere_in_HSE06": {"s": 0.001, "p": 0.033}, "isotropic_a_MHz": {"HSE06": -1.16, "DD-PBE0": -1.27, "r²SCAN": -2.37, "PBEsol": -0.64}, "core's_part_of_a_in_HSE06_MHz": 2.67, "axial_b_MHz": {"HSE06": -3.23, "DD-PBE0": -2.67, "r²SCAN": -3.42, "PBEsol": -2.99}, "principal_values_in_HSE06_MHz": [-7.62, 2.1, 2.04], "axis_of_b_in_HSE06": "-0.06 0.74 -0.67", "quadrupole_coupling_eQVzz/h_MHz": {"HSE06": -0.99, "DD-PBE0": -0.89, "r²SCAN": -0.9, "PBEsol": -0.75}, "η_in_HSE06": 0.29}, {"nucleus": "²⁵Mg", "count": 3, "place_Å": "-4.47 -0.19 -0.17", "from_the_nearest_atom_with_the_most_spin_Å": 2.23, "neighbours": "6 O at 2.03 to 2.23 Å", "spin_on_each_atom": {"HSE06": 0.002, "DD-PBE0": 0.003, "r²SCAN": 0.001, "PBEsol": 0.002}, "spin_in_its_sphere_in_HSE06": {"s": -0.002, "d": 0.001}, "isotropic_a_MHz": {"HSE06": 2.39, "DD-PBE0": 2.35, "r²SCAN": 1.51, "PBEsol": 1.0}, "axial_b_MHz": {"HSE06": -0.26, "DD-PBE0": -0.29, "r²SCAN": -0.18, "PBEsol": -0.15}, "principal_values_in_HSE06_MHz": [2.65, 2.64, 1.88], "axis_of_b_in_HSE06": "0.99 -0.08 -0.08", "quadrupole_coupling_eQVzz/h_MHz": {"HSE06": 4.77, "DD-PBE0": 5.44, "r²SCAN": 3.12, "PBEsol": 2.14}, "η_in_HSE06": 0.0}, {"nucleus": "²⁵Mg", "count": 3, "place_Å": "-2.30 -2.31 -0.17", "from_the_nearest_atom_with_the_most_spin_Å": 2.11, "neighbours": "6 O at 2.07 to 2.11 Å", "spin_on_each_atom": {"HSE06": -0.009, "DD-PBE0": -0.01, "r²SCAN": -0.007, "PBEsol": -0.004}, "spin_in_its_sphere_in_HSE06": {"s": -0.001, "p": -0.002, "d": -0.001}, "isotropic_a_MHz": {"HSE06": 1.7, "DD-PBE0": 1.75, "r²SCAN": 1.57, "PBEsol": 1.42}, "axial_b_MHz": {"HSE06": 0.08, "DD-PBE0": 0.08, "r²SCAN": 0.05, "PBEsol": 0.06}, "principal_values_in_HSE06_MHz": [1.86, 1.63, 1.63], "axis_of_b_in_HSE06": "0.10 0.10 0.99", "quadrupole_coupling_eQVzz/h_MHz": {"HSE06": -1.22, "DD-PBE0": -1.56, "r²SCAN": -0.01, "PBEsol": 0.34}, "η_in_HSE06": 0.05}, {"nucleus": "²⁵Mg", "count": 6, "place_Å": "-0.17 1.95 -2.22", "from_the_nearest_atom_with_the_most_spin_Å": 2.16, "neighbours": "6 O at 2.07 to 2.16 Å", "spin_on_each_atom": {"HSE06": -0.004, "DD-PBE0": -0.004, "r²SCAN": -0.004, "PBEsol": -0.002}, "spin_in_its_sphere_in_HSE06": {"s": -0.001, "p": -0.001}, "isotropic_a_MHz": {"HSE06": 0.95, "DD-PBE0": 0.89, "r²SCAN": 0.91, "PBEsol": 0.82}, "axial_b_MHz": {"HSE06": -0.11, "DD-PBE0": -0.12, "r²SCAN": -0.08, "PBEsol": -0.07}, "principal_values_in_HSE06_MHz": [1.08, 1.03, 0.73], "axis_of_b_in_HSE06": "0.12 0.97 -0.23", "quadrupole_coupling_eQVzz/h_MHz": {"HSE06": 3.17, "DD-PBE0": 3.59, "r²SCAN": 2.04, "PBEsol": 1.46}, "η_in_HSE06": 0.18}], "zero_field_splitting": {"about": "It's for H = D(Sz² − S(S+1)/3) + E(Sx² − Sy²), and has only the electrons' magnetic dipole interaction, in one spin-polarised determinant. That leaves out spin–orbit coupling, which matters beside heavier atoms, or where two spins share one atom or a diatomic. It isn't corrected for spin contamination, which can change it by tens of per cent. A D or an E under about 150 MHz can be wholly the supercell's, and where E is near D/3, D's sign means little. Unless symmetry makes it zero, a small E beside a large D is rough, and is given only as a bound. It missed its check against 8 measured centres in diamond, SiC and h-BN: HSE06's median error in D's size was 42%, with 6 too large, and PBEsol's was 23%.", "D_MHz": {"HSE06": 4813, "DD-PBE0": 5260, "r²SCAN": 4787, "PBEsol": 4744}, "size_of_E_MHz": {"HSE06": 0, "DD-PBE0": 0, "r²SCAN": 0, "PBEsol": 0}, "axis_in_HSE06": "0.58 0.58 0.58"}, "agreement_between_methods": {"about": "Each is against HSE06. The overlap is 1 − Σ|s − s′|/Σ(|s| + |s′|) over all atoms, and is 1 where their spins are the same. The counts and the mean are over the shells above that have a principal value of 5 MHz or more in HSE06, and the mean is of the changes' sizes, in the principal value whose axis lies nearest to that of HSE06's largest.", "DD-PBE0": {"overlap_of_the_atoms'_spins": 0.93, "shells_with_the_same_sign_of_a": "3 of 3", "same_strongest_shell": true, "mean_change_in_the_largest_principal_value_percent": 18}, "r²SCAN": {"overlap_of_the_atoms'_spins": 0.79, "shells_with_the_same_sign_of_a": "2 of 2", "same_strongest_shell": true, "mean_change_in_the_largest_principal_value_percent": 21}, "PBEsol": {"overlap_of_the_atoms'_spins": 0.7, "shells_with_the_same_sign_of_a": "3 of 3", "same_strongest_shell": true, "mean_change_in_the_largest_principal_value_percent": 46}}, "host_crystal": {"space_group": "Fm-3m", "primitive_cell_Å": ["2.1019 -2.1019 0.0000", "-2.1019 0.0000 -2.1019", "2.1019 2.1019 0.0000"], "supercell_matrix": [[1, 4, 5], [-1, -2, 3], [3, -2, -1]], "nearest_image_Å": 12.6}, "run_times": ["a rough start in PBEsol or PBEsol+U, an HSE06 relaxation, and the couplings in HSE06 and then in the three other methods, in VASP (160 atoms): 7,461 s on 16 vCPUs (Intel Xeon)."]}